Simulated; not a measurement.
{"formula": "Ag2SnTe2S", "space_group": "Cmc2_1", "property": "point defect", "of": {"defect": "Te vacancy"}, "method": {"name": "HSE06 supercell at one k-point, with the atoms held where r²SCAN+rVV10 left them after a search in PBEsol, and corrected for its size", "program": "VASP 6.6.1, with our DFT code for the band gap and the permittivities, and pydefect 0.10.1 for the correction", "known_error": "Seven anion vacancies' levels were 0.5 eV from measured ones on average."}, "notes": ["The remaining notes are on the crystal's structure and ground state.", "r²SCAN+rVV10 puts Cu's and Ag's filled d levels too high, so such a compound's gap is typically 0.6 to 1.1 eV too narrow, and can close."], "caution": "Some of these results are doubtful; see the notes after them.", "structure": {"cell": {"a": 13.343, "b": 7.507, "c": 7.085}, "sites": [["Ag", "8b", 0.1448, 0.1743, 0], ["Sn", "4a", 0, 0.3425, 0.4975], ["Te", "8b", 0.1694, 0.1762, 0.6142], ["S", "4a", 0, 0.3503, 0.1368]], "relaxed_in": "r²SCAN+rVV10", "starting_structure": "a calculated one from the Alexandria database"}, "values": {"host_band_gap_eV": 0.59, "stable_charges": [0], "further_charges_may_be_stable": true, "transition_levels": []}, "ground_state": {"method": "r²SCAN+rVV10", "program": "our DFT code", "energy_above_hull_meV_per_atom": 72, "magnetic_order": "none"}, "notes_on_the_results": {"notes": ["Charges from +2 to 0 were calculated, in a supercell of 48 atoms whose images lie 10.3 Å apart. There, at one mean-value k-point, away from Γ, VASP relaxed six defect structures with PBEsol, and then, with r²SCAN+rVV10, the best at each charge that the defect held. A relaxation stops, often at its first step in the second functional, once it is predicted to gain under 4 meV more in the first or 8 meV in the second, and that gain is counted. One that runs out of steps may have up to 50 meV left. The size correction (after Kumagai and Oba) uses a static permittivity of 12.3 to 13.9 by axis, from our DFT code's perturbation theory with r²SCAN. That functional gives this crystal a direct gap of only 0.28 eV, so the permittivity is a rough one, from a coarse k-mesh that avoids the points of high symmetry.", "VASP then ran HSE06 on one of the defect's structures and on the perfect cell, with the atoms held. Those are the states that were stable in r²SCAN or might become so, and the hybrid hasn't tested any other charge. The valence-band top is the perfect cell's highest level, moved by r²SCAN's step from its k-point to the true top, and the gap of 0.6 eV is HSE06's by our DFT code. These values leave out spin–orbit coupling, which narrows the ground state's gap by 0.04 eV.", "The defect is neutral at every Fermi level, with no level found in the gap. No positive state was found to be stable in the gap. No negative state was found to be stable in the gap.", "Counting from the valence-band top, the study from r²SCAN+rVV10's energies, in the same gap, has no level in the gap.", "At a charge of 0, its nearest Sn (at first 2.71 Å away) moves about 0.6 Å inwards, and its 3 nearest Ag (at first 2.75 to 2.84 Å away) move about 0.65 Å outwards.", "No run was made at a negative charge, since the search stops where PBEsol shows no level of the defect's own for more electrons, so such a state isn't ruled out."]}, "run_times": {"this_property": ["Our DFT code, r²SCAN single point, 2 runs (12 atoms): 15 s (36 k-points) and 29 s (120 k-points) on 4 vCPUs (AMD EPYC).", "Our DFT code, r²SCAN single point with band energies (12 atoms, 72 k-points, bands at 85 k-points): 23 s on 16 vCPUs (AMD EPYC).", "Our DFT code, r²SCAN single point with band energies, 2 runs (12 atoms, 72 k-points): 23 s (bands at 4 k-points) and 27 s (bands at 12 k-points) on 4 vCPUs (AMD EPYC).", "Our DFT code, HSE06 single point with band energies, 2 runs (12 atoms, 48 k-points): 3.9 min (bands at 3 k-points) and 4.5 min (bands at 4 k-points) on 16 vCPUs (AMD EPYC).", "Our DFT code, HSE06 single point (12 atoms, 48 k-points): 3.8 min on 16 vCPUs (AMD EPYC).", "Our DFT code, r²SCAN single point with band energies (12 atoms, 64 k-points, bands at 4 k-points): 20 s on 4 vCPUs (AMD EPYC).", "Our DFT code, r²SCAN DFPT permittivity and Born charges with their ground state (12 atoms, 3×3×3 k-mesh): 4.3 min on 16 vCPUs (AMD EPYC).", "Our DFT code, r²SCAN DFPT Γ-point phonons with their ground state (12 atoms, 3×3×3 k-mesh): 34 min on 16 vCPUs (AMD EPYC).", "pydefect, finite-size charge corrections, 3 runs: 2 s each on 4 vCPUs, summing to 6 s.", "Its runs, timed or not, include those on the perfect crystal, and the semilocal search for the defect's structures."]}}